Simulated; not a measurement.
{"reaction": "CBr → C + Br", "what": "Loss of Br from carbon monobromide as a radical, in the gas", "about": "Each species is calculated as one uncharged molecule in vacuum, in its lowest form found, whatever its form in a real solid, liquid or vapour. Molecules are chosen to fill series, and some have never been made.", "series": ["Loss of Br from MBr as a radical, in the gas", "Loss of X from CX as a radical, in the gas", "Loss of Br from CBrₙ as a radical, in the gas"], "method": {"program": "The DFT code, in Gaussian basis sets, with all electrons and scalar relativity (X2C).", "structures": "Shapes, conformers and spins were searched with the learned potential OrbMol-v2. The lowest few of each spin were then relaxed in PBE0-D3(BJ), which also gave the harmonic vibrations. That used x2c-TZVPPall on C and H, and the energies' basis on other atoms.", "energies": "Single points on those structures, each with a search for lower electronic states, in x2c-TZVPPall (quadruple zeta from K on) with added diffuse functions, and with no counterpoise correction. Open shells are unrestricted, and so is a singlet where that lowers it. Each species has the spin that is lowest in ωB97M-V, which is the main method. ωB97M(2) is a double hybrid.", "CCSD(T)": "On restricted Hartree–Fock orbitals, in x2c-TZVPPall, plus MP2's change on going to x2c-QZVPPall with added diffuse functions. Hf to Hg instead have cc-pwCVTZ-PP and cc-pwCVQZ-PP, with core potentials. The valence is correlated, with any shells just under it, and the rest is frozen. It isn't extrapolated to a complete basis.", "thermal_terms": "An ideal gas at 1 bar, of rigid rotors with PBE0-D3(BJ)'s unscaled harmonic vibrations. The entropy of modes under about 100 cm⁻¹ is damped by Grimme's formula. Only one conformer counts, so entropies and free energies of floppy molecules are rough. All the methods share these terms, and the spin–orbit shift.", "charges_and_bond_orders": "Intrinsic charges and spin populations come from the DFT code's own form of intrinsic atomic orbitals, and bond orders are Wiberg–Mayer indices in similar orbitals.", "spin_orbit_coupling": "Only degenerate radicals' first-order lowering is counted, from their PBE0 orbitals, or for a free atom from the DFT code's built-in PBE atom."}, "check_against_measurements": "On 36 measured main-group bond enthalpies (nearly all to H, halogens or alkyls, and none of them to Ga or In), ωB97M-V is off by a mean of 10 kJ/mol (3.1%), and passes the marks that were set beforehand. Its changes between like molecules are 18% off, and 40 of the 40 clear ones have the right sign. The other methods' mean errors are PBE0-D3(BJ) 4.7% on 39, r²SCAN-D4 5.4% on 39, ωB97M(2) 3.3%, CCSD(T) 3.3% on 38. Cases that the two ωB97M functionals were probably fitted to don't count for those.", "check_of_the_search": "Of 139 random reactions that were searched again, with 2.5 times the effort and other random starts, 0 of 263 species and 2 of 32 saddles came out over 4 kJ/mol lower. The largest fall in a barrier was 41 kJ/mol (13%). The reaction enthalpies moved by a mean of 0.1 kJ/mol (0.04%). That leaves out 1 whose repeat hadn't ended.", "products_less_reactants": {"enthalpy_at_298_K_kJ_per_mol": {"ωB97M-V": 323.2, "PBE0-D3(BJ)": 347.2, "r²SCAN-D4": 349.1, "ωB97M(2)": 323.0, "CCSD(T)": 323.4}, "agreement": "The 5 values agree on its sign. They span 26 kJ/mol, or 8% of ωB97M-V's.", "its_parts_kJ_per_mol": {"ωB97M-V electronic energy": 337.2, "spin–orbit shift": -13.0, "PBE0-D3(BJ) zero-point energy": -4.4, "heating to 298 K": 3.3}, "PBE0-D3(BJ)_entropy_at_298_K_J_per_mol_K": 100, "ωB97M-V_Gibbs_energy_at_1_bar_kJ_per_mol": {"298 K": 293, "500 K": 273, "700 K": 252}, "D3(BJ)_dispersion's_part_of_PBE0's_value_kJ_per_mol": 2.3}, "the_broken_bond_in_PBE0-D3(BJ)": {"ligand": "Br", "distances_Å": {"C–Br": 1.812}, "bond_order": 1.68, "relaxed_force_constant_N_per_m": 338, "ligand's_intrinsic_charge_e": 0.24, "ligand's_Bader_charge_e": 0.01, "electronic_energy_to_part_the_unrelaxed_fragments_kJ_per_mol": 361, "their_relaxation_afterwards_kJ_per_mol": {"the rest": 0, "the ligand": 0}}, "ceilings_on_the_rate": {"method": "A rough ceiling, as no path was searched: the equilibrium constant, times the rate at which the two products would rejoin if every collision of hard spheres 5 Å across did so, and at most kT/h. A barrier to rejoining, a change of spin or the need to line up makes the real rate lower, perhaps by powers of ten. It's the forward rate alone, in the high-pressure limit, so a small molecule at a reactor's pressure can be far slower, and a surface far faster. The rates aren't checked against measurements, and an error of 10 kJ/mol changes one 8-fold at 300 °C. The methods share their entropies, whose error can be tenfold too, and isn't in the spread.", "200 °C": {"log10_of_the_rate_per_s": {"ωB97M-V": -20.4, "PBE0-D3(BJ)": -23.0, "r²SCAN-D4": -23.2, "ωB97M(2)": -20.3, "CCSD(T)": -20.4}, "spread_across_methods_in_powers_of_ten": 2.9, "in_ωB97M-V": {"set_by": "the products' parting", "ΔH_kJ_per_mol": 324, "log10_of_the_prefactor_of_exp(−ΔH/RT)_per_s": 15.4}}, "300 °C": {"log10_of_the_rate_per_s": {"ωB97M-V": -14.2, "PBE0-D3(BJ)": -16.3, "r²SCAN-D4": -16.5, "ωB97M(2)": -14.1, "CCSD(T)": -14.2}, "spread_across_methods_in_powers_of_ten": 2.4, "in_ωB97M-V": {"set_by": "the products' parting", "ΔH_kJ_per_mol": 324, "log10_of_the_prefactor_of_exp(−ΔH/RT)_per_s": 15.4}}, "400 °C": {"log10_of_the_rate_per_s": {"ωB97M-V": -9.8, "PBE0-D3(BJ)": -11.7, "r²SCAN-D4": -11.8, "ωB97M(2)": -9.8, "CCSD(T)": -9.8}, "spread_across_methods_in_powers_of_ten": 2.0, "in_ωB97M-V": {"set_by": "the products' parting", "ΔH_kJ_per_mol": 325, "log10_of_the_prefactor_of_exp(−ΔH/RT)_per_s": 15.4}}}, "species": [{"species": "CBr", "name": "carbon monobromide", "formula": "CBr", "spin": "doublet", "⟨S²⟩_in_ωB97M-V": 0.756, "spins_tried": ["doublet", "quartet"], "starts_relaxed": {"by the learned potential": 18, "by DFT, until clearly higher": 2}, "in_PBE0-D3(BJ)": {"bonds_to_the_centre": [{"ligand": "Br", "count": 1, "distances_Å": {"C–Br": 1.812}, "bond_order": 1.68, "relaxed_force_constant_N_per_m": 338, "ligand's_intrinsic_charge_e": 0.24}], "centre's_charge_e": {"intrinsic": -0.24, "Bader": -0.01}, "centre's_intrinsic_spin_population": 0.94, "dipole_moment_D": 1.54, "highest_filled_level_eV": -6.45, "orbital_gap_eV": 2.97, "zero_point_energy_kJ_per_mol": 4.4, "entropy_at_298_K_J_per_mol_K": 233, "strongest_harmonic_infrared_bands_[cm⁻¹,km/mol]": [[742, 98]], "atoms_Å": "C 0.000 0.000 0.000; Br 1.438 -0.142 -1.094"}}, {"species": "C", "name": "carbon atom", "formula": "C", "spin": "triplet", "⟨S²⟩_in_ωB97M-V": 2.002, "spins_tried": ["singlet", "triplet"], "electronic_energies_of_other_low_spins_over_this_one_kJ_per_mol": {"broken-symmetry singlet (a mixture of spins, with ⟨S²⟩ = 1.00 in ωB97M-V)": {"ωB97M-V": 63.8, "PBE0-D3(BJ)": 39.5, "r²SCAN-D4": 50.2, "ωB97M(2)": 69.1}}, "in_PBE0-D3(BJ)": {"centre's_intrinsic_spin_population": 2.0, "dipole_moment_D": 0.0, "highest_filled_level_eV": -7.64, "orbital_gap_eV": 3.62, "zero_point_energy_kJ_per_mol": 0.0, "entropy_at_298_K_J_per_mol_K": 158, "atoms_Å": "C 0.000 0.000 0.000"}}, {"species": "Br", "name": "bromine atom", "formula": "Br", "smiles": "[Br]", "spin": "doublet", "⟨S²⟩_in_ωB97M-V": 0.752}], "run_times": ["search over shapes, conformers and spins, with the learned potential OrbMol-v2 (2 atoms): 10 s on 4 vCPUs (AMD EPYC).", "PBE0-D3(BJ) relaxations and vibrations, in the DFT code, 3 runs (1 to 2 atoms): 7 to 58 s each on 4 vCPUs (AMD EPYC, Intel Xeon).", "single points in four functionals, with PBE0's charges and bond orders, in the DFT code, 4 runs (1 to 2 atoms): 8 to 21 s each on 4 vCPUs (AMD EPYC, Intel Xeon).", "CCSD(T) in a triple-zeta basis, and MP2 in a quadruple-zeta one, in the DFT code, 3 runs (1 to 2 atoms): 4 to 14 s each on 4 vCPUs (AMD EPYC).", "PBE0-D3(BJ) single points of the two unrelaxed fragments, in the DFT code (1 atoms): 4 s on 4 vCPUs (AMD EPYC)."]}